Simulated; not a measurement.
{"formula": "SrLaCuTeS2", "space_group": "Cmcm", "property": "effective masses", "method": {"name": "r²SCAN+rVV10 without spin–orbit coupling or phonons, as the bare bands' conductivity masses, averaged over each edge's carriers at 300 K", "program": "The DFT code and BoltzTraP2 26.3.1", "known_error": "In our tests against HSE06 with spin–orbit coupling, r²SCAN's mean masses were 8% off for the electrons of 12 semiconductors and 13% off for the holes of nine, which were mostly too light."}, "notes": ["A carrier's mass is the harmonic mean over directions.", "The distance to the next band is the least at one k-point, among the states within 0.1 eV of the edge.", "Spin–orbit coupling on its heavy atoms can change the masses markedly.", "Coordinates of k are in the reciprocal axes of the conventional cell.", "The remaining notes are on the crystal's structure and ground state.", "r²SCAN+rVV10 puts Cu's and Ag's filled d levels too high, so such a compound's gap is typically 0.6 to 1.1 eV too narrow, and can close."], "structure": {"cell": {"a": 4.138, "b": 13.833, "c": 11.564}, "sites": [["Sr", "4c", 0, 0.2147, 0.25], ["La", "4a", 0, 0, 0], ["Cu", "4c", 0, 0.5202, 0.25], ["Te", "4c", 0, 0.9012, 0.25], ["S", "8f", 0, 0.3767, 0.5912]], "relaxed_in": "r²SCAN+rVV10", "starting_structure": "a calculated one from the Open Quantum Materials Database"}, "values": {"electron_mass_mₑ": 0.8, "electron_masses_by_direction_mₑ": {"along a": 0.44, "along c": 1.0, "along b": 2.0}, "electron_density_of_states_mass_mₑ": 1.0, "effective_density_of_conduction_states_at_300_K_per_cm3": 2.7e+19, "conduction_bottom_at": "zone-boundary point k = (0, 1, 0)", "distance_to_the_next_conduction_band_eV": 0.29, "hole_mass_mₑ": 0.69, "hole_masses_by_direction_mₑ": {"along a": 0.26, "along c": 1.9, "along b": 42}, "hole_density_of_states_mass_mₑ": 1.9, "effective_density_of_valence_states_at_300_K_per_cm3": 6.8e+19, "valence_top_at": "zone-boundary point k = (0, 1, 0)", "distance_to_the_next_valence_band_eV": 0.06}, "ground_state": {"method": "r²SCAN+rVV10", "program": "dft", "energy_above_hull_meV_per_atom": 80, "magnetic_order": "none"}, "run_times": {"this_property": ["r²SCAN+rVV10 single point with band energies, 5 runs (12 atoms, 40 k-points): from 10 s (bands at 40 k-points) to 21 s (bands at 320 k-points) on 16 vCPUs (AMD EPYC), summing to 79 s.", "r²SCAN+rVV10 single point with band energies (12 atoms, 40 k-points, bands at 9 k-points): 14 s on 4 vCPUs (AMD EPYC).", "BoltzTraP2, band interpolation and Boltzmann transport (12 atoms, 6 bands, 351 irreducible k-points): 13 s on 4 vCPUs (Intel Xeon).", "Together these used 23 vCPU-minutes."]}}